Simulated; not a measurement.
{"series": "Permittivity and gap: perovskite ATiO₃ with 1 C for Ti in 8 formula units, stress-free", "what_changes": "A", "about": "These values are gathered from the members' own records, and the series may have further members that aren't given here. A pair of members is compared in the methods that have both. The methods disagree on it if two put it in opposite orders, each by more than any stated margin, and it's otherwise too close to tell if one is within that margin. Signs are counted likewise. A percentage is null where the mean size is within the margin. Agreement between methods doesn't show that they're right.", "quantities": [{"quantity": "1000 over the mean static permittivity", "methods_and_checks": [{"for": ["Ba"], "about": "DFT in VASP at 0 K, in small ordered cells, from structures that the learned potential PET-MAD proposed. Each functional has its own relaxations. A ferroelectric cell's permittivity is that of one frozen domain. So a dopant or strain that makes it more polar can lower it here, and yet raise it at room temperature, by bringing the Curie point nearer. No such permittivity has a check against measurements. Of the checks against measurements that bear on such cells, r²SCAN+rVV10 passed 2 and missed 3, as the members' records say. It missed the check of changes with doping and alloying. A doped cell is one arrangement in one shape of cell, either of which can decide the sign of a change."}, {"for": ["Ca"], "about": "DFT in VASP at 0 K, in small ordered cells, from structures that the learned potential PET-MAD proposed. Each functional has its own relaxations. A ferroelectric cell's permittivity is that of one frozen domain. So a dopant or strain that makes it more polar can lower it here, and yet raise it at room temperature, by bringing the Curie point nearer. No such permittivity has a check against measurements. Of the checks against measurements that bear on such cells, r²SCAN+rVV10 passed 2 and missed 3, as the members' records say. It missed the check of changes with doping and alloying. A doped cell is one arrangement in one shape of cell, either of which can decide the sign of a change. Undoped CaTiO₃'s permittivity in r²SCAN+rVV10 is about 290 to 590 along its axes, against a measured 170 at room temperature (quoted by Železný and others)."}, {"for": ["Sr"], "about": "DFT in VASP at 0 K, in small ordered cells, from structures that the learned potential PET-MAD proposed. Each functional has its own relaxations. A ferroelectric cell's permittivity is that of one frozen domain. So a dopant or strain that makes it more polar can lower it here, and yet raise it at room temperature, by bringing the Curie point nearer. No such permittivity has a check against measurements. Of the checks against measurements that bear on such cells, r²SCAN+rVV10 passed 2 and missed 3, as the members' records say. It missed the check of changes with doping and alloying. A doped cell is one arrangement in one shape of cell, either of which can decide the sign of a change. Undoped SrTiO₃ is slightly ferroelectric here in r²SCAN+rVV10 and PBEsol, but not in the LDA, so a change that undoes this can raise its permittivity. The real crystal isn't polar even when cold, because of its ions' quantum motion, which is left out here."}], "members": [{"member": "Ba", "note": "By formal charges, its ions' shifts give a polarisation in µC/cm² of 39.3 in r²SCAN+rVV10, 39.4 in PBEsol and 35.2 in the LDA. Its own record lists a doubt.", "r²SCAN+rVV10": 23.6, "PBEsol": 21.2, "LDA": 15.0}, {"member": "Ca", "note": "By formal charges, its ions' shifts give a polarisation in µC/cm² of 27.5 in r²SCAN+rVV10, 27 in PBEsol and 26.3 in the LDA. Its own record lists a doubt.", "r²SCAN+rVV10": 11.8, "PBEsol": 10.3, "LDA": 13.2}, {"member": "Sr", "note": "By formal charges, its ions' shifts give a polarisation in µC/cm² of 32.8 in r²SCAN+rVV10, 34 in PBEsol and 31.6 in the LDA. Its own record lists a doubt.", "r²SCAN+rVV10": 9.8, "PBEsol": 9.0, "LDA": 10.8}], "agreement": {"margin": 0.4, "all methods": {"on_each_member's_sign": {"agree": 3, "disagree": 0}, "on_each_pair's_order": {"agree": 3, "disagree": 0}}, "PBEsol against r²SCAN+rVV10": {"on_each_member's_sign": {"agree": 3, "disagree": 0}, "on_each_pair's_order": {"agree": 3, "disagree": 0}, "mean_difference": -1.57, "mean_absolute_difference_as_percent_of_the_mean_size": 10.4, "mean_absolute_difference_in_changes_between_members_as_percent_of_their_mean_size": 11.6}, "LDA against r²SCAN+rVV10": {"on_each_member's_sign": {"agree": 3, "disagree": 0}, "on_each_pair's_order": {"agree": 3, "disagree": 0}, "mean_difference": -2.07, "mean_absolute_difference_as_percent_of_the_mean_size": 24.3, "mean_absolute_difference_in_changes_between_members_as_percent_of_their_mean_size": 72.5}}}, {"quantity": "the permittivity between fields of ±1 MV/cm along the most polarisable axis", "methods_and_checks": ["DFT in VASP at 0 K, in small ordered cells, from structures that the learned potential PET-MAD proposed. Each functional has its own relaxations. Of the checks against measurements that bear on such cells, r²SCAN+rVV10 passed none and missed 1, as the members' records say. A doped cell is one arrangement in one shape of cell, either of which can decide the sign of a change."], "members": [{"member": "Ba", "note": "The field switches it in the LDA. Its own record lists a doubt.", "r²SCAN+rVV10": 47.3, "PBEsol": 54.6, "LDA": 149.0}, {"member": "Ca", "note": "The field switches it in r²SCAN+rVV10 and PBEsol. Its own record lists a doubt.", "r²SCAN+rVV10": 100.0, "PBEsol": 111.0, "LDA": 79.5}, {"member": "Sr", "note": "Its own record lists a doubt.", "r²SCAN+rVV10": 105.0, "PBEsol": 114.0, "LDA": 91.1}], "agreement": {"margin": 2.7, "all methods": {"on_each_member's_sign": {"agree": 3, "disagree": 0}, "on_each_pair's_order": {"agree": 1, "disagree": 2}}, "PBEsol against r²SCAN+rVV10": {"on_each_member's_sign": {"agree": 3, "disagree": 0}, "on_each_pair's_order": {"agree": 3, "disagree": 0}, "mean_difference": 9.1, "mean_absolute_difference_as_percent_of_the_mean_size": 10.8, "mean_absolute_difference_in_changes_between_members_as_percent_of_their_mean_size": 6.4}, "LDA against r²SCAN+rVV10": {"on_each_member's_sign": {"agree": 3, "disagree": 0}, "on_each_pair's_order": {"agree": 1, "disagree": 2}, "mean_difference": 22.4, "mean_absolute_difference_as_percent_of_the_mean_size": 53.9, "mean_absolute_difference_in_changes_between_members_as_percent_of_their_mean_size": 211.8}}}, {"quantity": "the gap, in eV", "methods_and_checks": ["DFT in VASP at 0 K, in small ordered cells, from structures that the learned potential PET-MAD proposed. Each functional has its own relaxations, but for the hybrids and any G₀W₀, which are on the r²SCAN+rVV10 structures. Of the checks against measurements that bear on such cells, HSE06 passed 1 and missed none, as the members' records say. A doped cell is one arrangement in one shape of cell, either of which can decide the sign of a change."], "members": [{"member": "Ba", "note": "Its own record lists a doubt.", "r²SCAN+rVV10": 2.8, "PBEsol": 2.39, "LDA": 2.2, "HSE06": 3.95, "dielectric-dependent hybrid": 4.12}, {"member": "Ca", "note": "Its own record lists a doubt.", "r²SCAN+rVV10": 2.97, "PBEsol": 2.56, "LDA": 2.57, "HSE06": 4.15, "dielectric-dependent hybrid": 4.28}, {"member": "Sr", "note": "Its own record lists a doubt.", "r²SCAN+rVV10": 2.51, "PBEsol": 2.14, "LDA": 2.1, "HSE06": 3.66, "dielectric-dependent hybrid": 3.8}], "agreement": {"margin": 0.02, "all methods": {"on_each_member's_sign": {"agree": 3, "disagree": 0}, "on_each_pair's_order": {"agree": 3, "disagree": 0}}, "PBEsol against r²SCAN+rVV10": {"on_each_member's_sign": {"agree": 3, "disagree": 0}, "on_each_pair's_order": {"agree": 3, "disagree": 0}, "mean_difference": -0.397, "mean_absolute_difference_as_percent_of_the_mean_size": 14.4, "mean_absolute_difference_in_changes_between_members_as_percent_of_their_mean_size": 8.7}, "LDA against r²SCAN+rVV10": {"on_each_member's_sign": {"agree": 3, "disagree": 0}, "on_each_pair's_order": {"agree": 3, "disagree": 0}, "mean_difference": -0.47, "mean_absolute_difference_as_percent_of_the_mean_size": 17.0, "mean_absolute_difference_in_changes_between_members_as_percent_of_their_mean_size": 43.5}, "HSE06 against r²SCAN+rVV10": {"on_each_member's_sign": {"agree": 3, "disagree": 0}, "on_each_pair's_order": {"agree": 3, "disagree": 0}, "mean_difference": 1.16, "mean_absolute_difference_as_percent_of_the_mean_size": 42.0, "mean_absolute_difference_in_changes_between_members_as_percent_of_their_mean_size": 6.5}, "dielectric-dependent hybrid against r²SCAN+rVV10": {"on_each_member's_sign": {"agree": 3, "disagree": 0}, "on_each_pair's_order": {"agree": 3, "disagree": 0}, "mean_difference": 1.31, "mean_absolute_difference_as_percent_of_the_mean_size": 47.3, "mean_absolute_difference_in_changes_between_members_as_percent_of_their_mean_size": 6.5}}}]}